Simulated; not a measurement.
{"formula": "NbW2", "space_group": "Fmmm", "property": "electric field gradients and quadrupole couplings", "method": {"name": "r²SCAN", "program": "dft", "known_error": "In our tests on 74 crystals, 83 quadrupole couplings of various elements lay typically 10% from the measured ones, and within 25% four times in five, though small ones can be far off."}, "notes": ["The gradients are for atoms at rest. Vzz is the tensor's principal value of largest size. A coupling is the size of eQVzz/h, for the isotope's tabulated quadrupole moment Q (Stone, IAEA, INDC(NDS)-0833, 2021).", "Spin–orbit coupling is left out, which can move the gradients at and beside W. In our tests it moved some heavy elements' by next to nothing, and Bi's in Bi₂Se₃ by over half.", "We haven't compared a gradient at W with measurement, so the known error doesn't cover it."], "caution": "Some of these results are doubtful; see the notes after them.", "values": {"sites": {"Nb": {"Vzz_1e21_V_per_m2": 4.65, "asymmetry": 0.6, "Vzz_axis": "along b", "isotope": "93Nb", "quadrupole_coupling_size_MHz": 36.0, "highest_NQR_line_MHz": 5.82}, "W": {"Vzz_1e21_V_per_m2": -4.05, "asymmetry": 0.18}}}, "structure": {"cell": {"a": 3.201, "b": 4.531, "c": 13.639}, "sites": [["Nb", "4a", 0, 0, 0], ["W", "8i", 0, 0, 0.3304]], "relaxed_in": "r²SCAN", "starting_structure": "a calculated one, made by putting other elements into a structure from the Materials Project or the Crystallography Open Database and relaxing it with the learned potential PET-OMat"}, "ground_state": {"method": "r²SCAN", "program": "dft", "energy_above_hull_meV_per_atom": 12, "magnetic_order": "none"}, "notes_on_the_results": {"notes": ["By Löwdin's projections, Nb's d orbitals hold 4.39 electrons, and dxy + dx²−y² − (dxz + dyz)/2 − dz² is −0.04, with z along the axis of Vzz. These counts move charge from anions to cations, so they compare only between sites with like neighbours, and to about 0.03 electron. A positive imbalance makes Vzz more positive, but uneven p orbitals, which aren't counted, often outweigh it.", "At W, a coarser mesh of k-points may change the gradient by up to a quarter, or by 0.04 × 10²¹ V/m² where it is small.", "The remaining notes are on the crystal's structure and ground state.", "Another structure of this formula, one from Alexandria in space group I4/mmm, lies 12 meV per atom below the crystal."]}, "run_times": {"this_property": ["r²SCAN single point with electric field gradients (3 atoms, 20,736 k-points): 20 s on 16 vCPUs (AMD EPYC).", "r²SCAN single point with electric field gradients (3 atoms, 7,776 k-points): 16 s on 4 vCPUs (AMD EPYC).", "r²SCAN single point (3 atoms, 4,608 k-points): 15 s on 4 vCPUs (AMD EPYC).", "Together these used 7.4 vCPU-minutes."]}}